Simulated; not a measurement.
{"formula": "Nb2Se3", "space_group": "P3m1", "property": "magnetic ground state among collinear orders", "method": {"name": "r²SCAN+rVV10", "program": "dft", "known_error": "On metals with no moment on V to Ni or in an f shell in our tests, it told rightly whether a magnet has a net moment or is an antiferromagnet in 4 of 7, gave moments to 7 of 18 that have no magnetic order, and made weak magnets' moments several times too large. Its competing phases and elements may have used any of our builds. Put on one zero, their energies agreed within 0.13 meV per atom in nine of ten, but about one magnetic run in fifty ended in another state."}, "notes": ["The moments are spins alone, and a site's is that within a sphere whose radius is about 0.4 of its atom's shortest bond.", "A label such as Nb2 counts that element's sites, in the structure's order.", "The polarisation is averaged over about 0.1 eV."], "caution": "Some of these results are doubtful; see the notes after them.", "values": {"magnetic_order": "ferromagnetic", "kind_of_order_is_decided_in_this_method": false, "net_moment_μB_per_formula_unit": 0.16, "magnetisation_T": 0.018, "site_moments_μB": {"Nb2": 0.11}, "spin_polarisation_at_fermi_level_percent": 28, "list_of_orders": [{"order": "parallel spins", "energy_meV_per_magnetic_atom": 0}, {"order": "no moments", "energy_meV_per_magnetic_atom": 1.9}]}, "structure": {"cell": {"a": 3.438, "c": 9.92}, "sites": [["Nb", "1a", 0, 0, 0], ["Nb", "1a", 0, 0, 0.3508], ["Se", "1b", "1/3", "2/3", 0.1703], ["Se", "1b", "1/3", "2/3", 0.8311], ["Se", "1c", "2/3", "1/3", 0.5179]], "relaxed_in": "r²SCAN+rVV10", "starting_structure": "a calculated one from the Materials Project"}, "ground_state": {"method": "r²SCAN+rVV10", "program": "dft", "energy_above_hull_meV_per_atom": 94}, "notes_on_the_results": {"notes": ["By their coarse meshes of k-points, the list's energies can be several meV off.", "The crystal's relaxation moved far from the starting structure.", "Another structure of this formula, a measured one (COD 2107255) in space group P2_1/m, lies 65 meV per atom below the crystal.", "The magnetic order is undecided, since the lowest states are too close to rank with confidence. The values are for one of them. DFT often gives a metal weak moments that the real one lacks, so this one's may not be real.", "No state is clearly lower than this one, of those found from nine collinear starts. The list's distances and energies, per magnetic atom, are from rougher runs with fewer k-points, on the structure relaxed from parallel spins. With the two compared states relaxed and with the full k-points, the best other state lies 1.8 meV per magnetic atom higher. One rougher run, whose opposed spins are slight within the atomic spheres, ended level with parallel spins, and isn't counted among the other states. The atoms that count as magnetic here are half of the Nb."]}}